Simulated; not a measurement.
{"formula": "TaV2Al", "space_group": "P4/mmm", "property": "altermagnetism and spin splitting", "method": {"name": "r²SCAN", "program": "dft", "known_error": "Its classing of a given order agreed with a second analysis for all 137 antiferromagnets in our tests, so it is as sure as the calculated order and structure."}, "notes": ["The values leave out spin–orbit coupling.", "The remaining notes are on the crystal's structure and ground state.", "r²SCAN can give a metal moments that are too large, or that the real one lacks, and can choose the wrong order.", "r²SCAN's large moments on V made several metals' volumes over 5% too large in our tests."], "values": {"is_altermagnet": false, "largest_spin_moment_within_a_sphere_μB": 1.93, "best_other_order_less_best_altermagnet_meV_per_magnetic_atom": -197}, "structure": {"cell": {"a": 4.351, "c": 3.27}, "sites": [["Ta", "1a", 0, 0, 0], ["V", "2e", 0, 0.5, 0.5], ["Al", "1c", 0.5, 0.5, 0]], "relaxed_in": "r²SCAN", "starting_structure": "a calculated one from the Alexandria database"}, "ground_state": {"method": "r²SCAN", "program": "dft", "energy_above_hull_meV_per_atom": 69, "magnetic_order": "antiferromagnetic"}, "notes_on_the_results": {"notes": ["In the calculated order, spins are opposed in all of the V–V pairs at 3.08 Å and in all at 3.27 Å. The real crystal's pattern can be another.", "It isn't an altermagnet, since a translation takes one spin's atoms to the other's, which makes the two spins' bands the same at every k-point. Of the orders that were searched, the best altermagnet lies 197 meV per V higher. That compares the best order of each sort on the structure and k-points of the search's rougher runs, and so leaves out what each gains by relaxing.", "The remaining notes are on the crystal's structure and ground state.", "The crystal lies 69 meV per atom above another structure of this formula, one built by analogy with a form of Mn₂TaAl, in space group Fm-3m."]}}